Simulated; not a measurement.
{"material": "amorphous SiO₂/largely crystalline HfO₂ with an oxide layer of 50% Ce and 50% Te", "family": "dipole layers between amorphous silica and largely crystalline hafnia", "design": {"dopant": "Ce", "codopant": "Te", "share": 50}, "added_cations_1e14_per_cm2": {"Ce": 3.63, "Te": 3.63}, "method": "Learned potentials made this structure. NEP89 quenched the two films, and PET-MAD relaxed them, and then, with every mass set to 25 u, melted the middle of the stack at 5000 K, held it at 3200 K for 4.5 ps, cooled it to 1400 K in 9 ps and then to 100 K, and relaxed it. r²SCAN at 500 eV (PAW, Γ point, dipole correction) then relaxed it for up to 12 steps, towards 0.12 eV/Å. Atoms tagged 0 stayed where the potentials put them, and those tagged 2 moved as one body. The undoped stacks' and crystalline oxides' values were calculated beforehand in the DFT code, with the same PAW files. A threshold shift is the vacuum step of a blank, which is the same stack with a layer of HfO₂, less this stack's.", "check_against_measurements": "This method missed its check: for six elements, differences between mean shifts were 0.32 V off, where 0.25 was allowed and predicting no change gives 0.44. That supports a large change's direction, and not its size. The other quantities are unchecked. No measured shift was compared for Ce. No measured shift was compared for Te.", "limits": "There is no silicon channel, gate metal or fixed charge, and the layer was put at the interface by hand. The potentials have no explicit long-range electrostatics. PET-MAD's energies favour large dipoles more than r²SCAN's do, so it probably exaggerates differences between layers. The slab's free faces can set its gap. The melt's height is fixed by an assumed volume for each oxide, which the added thickness mostly repeats.", "note": "This is one small glass. Its step scatters from glass to glass by 0.6 to 1.2 V, depending on the layer, so only the mean of many is a prediction. A state's shares are as the DFT code divides it among the atoms, and another division would give other shares.", "zero_of_the_shifts": "The blank only adds HfO₂ to HfO₂, which should shift nothing, yet its vacuum step lies 0.26 ± 0.05 V from that of the stack with no layer, for an unknown cause. So the zero of these shifts is unsure by about that much, and those from the blank were mostly more negative than the measured ones.", "threshold_shift_of_all_cells_V": {"mean": -0.607, "standard_error": 0.07, "cells": 121, "mean_from_the_stack_with_no_layer": -0.352}, "r2SCAN": {"vacuum_step_hafnia_less_silica_eV": -1.126, "slab_gap_eV": 1.781, "highest_filled_state_shares": {"Si": 0.0, "O": 0.95, "Hf": 0.04, "Ce": 0.0, "Te": 0.0}, "lowest_empty_state_shares": {"Si": 0.0, "O": 0.04, "Hf": 0.0, "Ce": 0.96, "Te": 0.0}, "threshold_shift_V": -0.5, "largest_force_left_eV_per_angstrom": 0.381, "dopants": {"Ce": {"effective_coordination_number": 5.93, "oxygen_bond_angstrom": 2.275, "share_of_its_oxygens_on_Si": 0.27, "share_of_its_oxygens_on_Hf": 0.55}, "Te": {"effective_coordination_number": 3.17, "oxygen_bond_angstrom": 1.916, "share_of_its_oxygens_on_Si": 0.25, "share_of_its_oxygens_on_Hf": 0.42}}, "Si_O_Si_bridges": 43, "oxygens_on_one_Si": 10, "O_O_bonds": 0}, "structure_from_the_learned_potentials": {"cell_angstrom": [10.5, 10.5, 30.0], "elements": "Si Si O O Si O O Si O Si Si Si O O O O Si Si O O O O Si O O O O O Si O Si O O O O O Si O Si O Si O O O O O O O O O Si O Si Si Si Si O Si O O O O O Si Si O O O O O O Si O O O O O O Hf O O O O O Hf O O Hf O Hf O O Hf O O O Hf Hf O Hf Hf O O Hf O O O O Hf Hf O Hf Hf Hf O O O O Hf O O O O O O O Hf O Hf Hf O O Hf O O O O Hf Hf Hf O Hf O O O O O Ce O O Te O O O O O Te O Te O O O O Te Ce Ce O Ce", "tags": "100111101110010111010010101001011010100111000111111010001110000100111010112212212112222221111121121222211212222121211112221111112122212121211122111111111111111111111111", "positions_angstrom": [[6.379, 1.818, 14.429], [10.06, 7.42, 6.494], [2.42, 7.739, 7.632], [3.558, 8.04, 9.931], [10.315, 2.292, 13.694], [0.799, 3.578, 9.69], [6.365, 5.653, 10.725], [6.4, 3.985, 7.04], [5.194, 10.313, 10.62], [4.011, 3.509, 11.632], [7.986, 2.258, 11.817], [7.18, 6.887, 6.188], [9.618, 8.591, 7.546], [4.477, 1.993, 11.878], [2.889, 2.609, 8.556], [0.653, 9.629, 10.213], [1.345, 4.475, 10.948], [7.49, 4.733, 9.885], [6.654, 5.325, 6.098], [0.143, 4.959, 11.882], [2.307, 5.9, 5.837], [6.117, 7.909, 5.457], [5.546, 5.844, 12.141], [0.992, 3.598, 7.03], [4.318, 4.074, 10.139], [8.722, 7.001, 5.628], [10.025, 7.558, 11.202], [6.251, 1.048, 8.604], [8.091, 9.01, 7.911], [5.273, 5.987, 18.892], [3.432, 8.661, 8.483], [2.551, 0.81, 10.659], [9.553, 2.313, 12.227], [0.709, 1.144, 8.478], [7.573, 3.356, 10.724], [4.889, 4.062, 7.61], [9.499, 6.088, 11.601], [2.571, 5.163, 8.311], [4.986, 8.916, 6.082], [1.946, 8.076, 11.977], [1.628, 0.176, 9.476], [0.049, 9.571, 12.89], [0.806, 8.001, 5.59], [0.138, 6.085, 7.255], [6.625, 2.439, 6.459], [6.444, 4.162, 16.638], [7.525, 0.869, 11.107], [8.734, 6.163, 13.002], [5.793, 0.364, 14.032], [8.811, 5.6, 10.191], [2.931, 7.154, 11.115], [2.778, 10.134, 8.475], [0.515, 8.761, 11.602], [1.266, 2.675, 8.365], [3.678, 4.028, 8.676], [6.469, 0.862, 6.979], [2.121, 5.868, 10.604], [3.937, 0.512, 11.444], [7.164, 2.5, 13.203], [7.447, 4.266, 8.24], [7.717, 10.283, 6.923], [4.834, 8.659, 7.688], [3.55, 8.438, 5.395], [6.644, 0.182, 9.928], [1.484, 5.181, 7.085], [7.299, 7.582, 7.673], [2.418, 3.644, 11.845], [7.598, 9.461, 9.405], [9.474, 1.202, 14.603], [5.354, 0.035, 6.055], [4.241, 6.794, 11.964], [2.321, 7.546, 6.018], [6.223, 6.562, 13.434], [4.148, 0.283, 16.531], [3.596, 4.197, 24.553], [6.041, 7.691, 24.601], [7.946, 6.118, 18.867], [6.361, 5.939, 22.789], [7.478, 0.691, 23.069], [0.473, 7.144, 17.263], [3.64, 5.936, 22.593], [0.286, 6.173, 19.922], [2.427, 4.301, 20.94], [8.895, 9.439, 22.592], [7.478, 4.19, 23.075], [8.849, 7.691, 24.55], [3.595, 0.692, 24.544], [2.229, 7.688, 23.071], [6.036, 0.686, 24.594], [1.263, 4.3, 19.223], [4.536, 3.058, 18.06], [7.682, 0.675, 20.974], [1.479, 7.588, 19.118], [4.964, 8.591, 15.117], [8.842, 0.693, 24.545], [10.123, 3.854, 20.264], [8.984, 5.738, 20.523], [10.143, 5.939, 24.178], [5.06, 8.746, 18.15], [2.23, 4.19, 23.075], [4.894, 9.437, 24.172], [6.36, 2.441, 22.787], [1.115, 9.44, 22.791], [9.091, 8.196, 17.386], [7.762, 9.152, 18.797], [6.04, 4.186, 24.605], [2.474, 7.643, 20.905], [8.888, 2.444, 22.593], [4.892, 5.938, 24.18], [2.226, 0.691, 23.073], [3.639, 2.447, 22.594], [8.845, 2.303, 20.412], [7.481, 7.689, 23.074], [3.63, 2.314, 20.374], [1.11, 5.938, 22.784], [7.538, 8.855, 14.005], [2.629, 5.879, 18.845], [7.9, 7.66, 20.932], [8.856, 9.595, 20.433], [8.847, 4.197, 24.55], [3.642, 9.437, 22.588], [1.109, 2.44, 22.783], [9.613, 9.965, 16.849], [5.033, 7.844, 20.622], [8.022, 2.68, 18.618], [10.37, 2.002, 17.363], [6.456, 7.605, 19.204], [4.988, 2.627, 14.784], [10.142, 9.438, 24.18], [3.916, 5.893, 20.468], [0.791, 7.687, 24.6], [0.785, 0.691, 24.602], [4.891, 2.439, 24.18], [4.877, 4.02, 20.528], [0.79, 4.187, 24.601], [7.688, 4.157, 20.933], [3.598, 7.69, 24.543], [3.793, 9.603, 20.407], [10.14, 2.44, 24.178], [7.898, 6.938, 14.656], [4.803, 0.752, 19.992], [10.237, 9.869, 14.84], [6.365, 9.438, 22.781], [8.888, 5.941, 22.592], [0.526, 4.498, 17.287], [4.935, 4.408, 12.599], [3.65, 10.186, 12.795], [6.382, 4.124, 18.854], [2.442, 9.388, 18.87], [1.459, 10.305, 15.7], [5.675, 9.711, 16.651], [1.338, 1.783, 13.588], [2.069, 2.443, 19.061], [7.202, 1.691, 15.788], [10.256, 8.698, 19.215], [7.299, 7.678, 16.594], [4.391, 3.784, 16.297], [8.957, 5.541, 15.983], [5.736, 9.008, 13.399], [9.65, 7.904, 15.225], [10.052, 0.742, 19.958], [2.788, 2.695, 16.012], [2.498, 0.639, 21.03], [0.342, 5.736, 15.885], [0.972, 0.527, 18.111], [3.002, 0.995, 14.692], [10.098, 3.621, 14.616], [8.788, 2.973, 16.376]]}, "structure_after_r2SCAN": {"cell_angstrom": [10.5, 10.5, 30.0], "elements": "Si Si O O Si O O Si O Si Si Si O O O O Si Si O O O O Si O O O O O Si O Si O O O O O Si O Si O Si O O O O O O O O O Si O Si Si Si Si O Si O O O O O Si Si O O O O O O Si O O O O O O Hf O O O O O Hf O O Hf O Hf O O Hf O O O Hf Hf O Hf Hf O O Hf O O O O Hf Hf O Hf Hf Hf O O O O Hf O O O O O O O Hf O Hf Hf O O Hf O O O O Hf Hf Hf O Hf O O O O O Ce O O Te O O O O O Te O Te O O O O Te Ce Ce O Ce", "tags": "100111101110010111010010101001011010100111000111111010001110000100111010112212212112222221111121121222211212222121211112221111112122212121211122111111111111111111111111", "positions_angstrom": [[6.57, 1.427, 14.172], [10.06, 7.42, 6.494], [2.42, 7.739, 7.632], [3.576, 7.98, 9.905], [10.407, 2.035, 13.486], [0.778, 3.565, 9.669], [6.364, 5.566, 10.751], [6.4, 3.985, 7.04], [5.175, 10.207, 10.573], [3.966, 3.429, 11.582], [8.068, 2.205, 11.735], [7.18, 6.887, 6.188], [9.618, 8.591, 7.546], [4.519, 1.941, 11.678], [2.889, 2.609, 8.556], [0.625, 9.571, 10.149], [1.319, 4.44, 10.932], [7.499, 4.712, 9.862], [6.654, 5.325, 6.098], [0.089, 4.89, 11.839], [2.307, 5.9, 5.837], [6.117, 7.909, 5.457], [5.501, 5.698, 12.148], [0.992, 3.598, 7.03], [4.286, 4.11, 10.142], [8.722, 7.001, 5.628], [10.053, 7.472, 11.152], [6.251, 1.048, 8.604], [8.091, 9.01, 7.911], [5.154, 5.274, 18.502], [3.432, 8.661, 8.483], [2.528, 0.702, 10.683], [9.663, 2.112, 12.035], [0.709, 1.144, 8.478], [7.679, 3.362, 10.712], [4.889, 4.062, 7.61], [9.469, 6.018, 11.477], [2.571, 5.163, 8.311], [4.986, 8.916, 6.082], [1.971, 8.073, 11.93], [1.606, 0.146, 9.465], [-0.019, 9.473, 12.81], [0.806, 8.001, 5.59], [0.138, 6.085, 7.255], [6.625, 2.439, 6.459], [6.851, 3.549, 16.239], [7.524, 0.871, 11.014], [8.562, 5.988, 12.773], [6.228, 0.167, 13.234], [8.814, 5.609, 10.041], [2.927, 7.1, 11.081], [2.778, 10.134, 8.475], [0.514, 8.695, 11.531], [1.266, 2.675, 8.365], [3.678, 4.028, 8.676], [6.469, 0.862, 6.979], [2.067, 5.84, 10.591], [3.954, 0.444, 11.419], [7.379, 2.461, 13.205], [7.447, 4.266, 8.24], [7.717, 10.283, 6.923], [4.834, 8.659, 7.688], [3.55, 8.438, 5.395], [6.616, 0.142, 9.908], [1.484, 5.181, 7.085], [7.299, 7.582, 7.673], [2.378, 3.577, 11.819], [7.587, 9.432, 9.397], [9.555, 1.021, 14.461], [5.354, 0.035, 6.055], [4.203, 6.645, 11.928], [2.321, 7.546, 6.018], [6.094, 6.311, 13.525], [3.842, 0.048, 16.704], [3.484, 3.368, 24.216], [5.929, 6.863, 24.263], [7.799, 5.236, 18.571], [6.249, 5.111, 22.451], [7.366, -0.137, 22.731], [0.499, 6.572, 16.914], [3.528, 5.108, 22.255], [0.156, 5.369, 19.52], [2.288, 3.462, 20.597], [8.783, 8.61, 22.254], [7.366, 3.362, 22.737], [8.737, 6.863, 24.212], [3.483, -0.136, 24.206], [2.117, 6.86, 22.733], [5.924, -0.142, 24.256], [1.138, 3.452, 18.834], [4.521, 2.74, 17.292], [7.577, -0.117, 20.647], [1.374, 6.78, 18.767], [4.949, 8.81, 15.131], [8.73, -0.135, 24.208], [10.012, 3.07, 19.954], [8.884, 4.917, 20.199], [10.031, 5.11, 23.84], [4.938, 8.22, 17.999], [2.117, 3.362, 22.737], [4.782, 8.609, 23.835], [6.248, 1.613, 22.449], [1.003, 8.611, 22.453], [9.13, 7.635, 17.117], [7.7, 8.463, 18.541], [5.928, 3.358, 24.267], [2.406, 6.835, 20.564], [8.776, 1.616, 22.255], [4.78, 5.109, 23.843], [2.114, -0.137, 22.735], [3.527, 1.619, 22.256], [8.729, 1.513, 20.06], [7.369, 6.86, 22.736], [3.542, 1.51, 20.138], [0.998, 5.11, 22.446], [7.514, 8.545, 14.026], [2.516, 5.06, 18.52], [7.804, 6.843, 20.574], [8.78, 8.809, 20.166], [8.735, 3.368, 24.213], [3.53, 8.608, 22.25], [0.997, 1.611, 22.446], [9.578, 9.532, 16.782], [4.97, 7.032, 20.266], [7.791, 1.846, 18.315], [10.335, 1.62, 17.585], [6.415, 6.852, 18.792], [5.101, 2.064, 14.537], [10.03, 8.61, 23.842], [3.805, 5.12, 20.104], [0.679, 6.859, 24.263], [0.673, -0.137, 24.264], [4.779, 1.611, 23.842], [4.753, 3.23, 20.12], [0.678, 3.359, 24.263], [7.568, 3.331, 20.597], [3.486, 6.862, 24.205], [3.734, 8.761, 20.038], [10.028, 1.612, 23.84], [7.858, 6.55, 14.559], [4.714, -0.014, 19.625], [10.076, 9.583, 14.751], [6.253, 8.61, 22.443], [8.776, 5.113, 22.254], [0.498, 3.902, 16.91], [4.886, 4.26, 12.611], [3.71, 10.216, 12.839], [6.27, 3.405, 18.516], [2.332, 8.6, 18.554], [1.321, 10.059, 15.571], [5.449, 9.659, 16.871], [1.403, 1.49, 13.367], [2.185, 1.695, 18.662], [7.256, 0.967, 15.541], [10.2, 7.954, 18.963], [7.274, 7.018, 16.521], [4.616, 3.593, 15.649], [9.065, 5.174, 15.658], [5.775, 8.822, 13.388], [9.562, 7.632, 15.042], [9.993, -0.046, 19.788], [2.861, 2.966, 15.196], [2.39, -0.178, 20.658], [0.431, 5.087, 15.474], [0.936, -0.136, 18.025], [2.901, 0.806, 14.675], [10.245, 3.37, 14.389], [8.765, 2.459, 16.262]]}, "run_times": ["melt and quench of 2 cells with the learned potential PET-MAD, 64 runs (168 atoms): 3,313 to 7,117 s each on 4 vCPUs (AMD EPYC).", "r²SCAN relaxation, 127 runs (168 atoms): 425 to 18,325 s each on 16 vCPUs (AMD EPYC, Intel Xeon).", "HSE06 single point, 4 runs (168 atoms): 764 to 3,109 s each on 16 vCPUs (AMD EPYC, Intel Xeon)."]}